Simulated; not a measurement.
{"formula": "Rb2Cu2NiF6", "space_group": "C2/m", "property": "relaxed structure and formation energy", "method": {"name": "r²SCAN+U (U = 2.4 eV on Ni)", "program": "dft", "known_error": "On oxides and halides with a U in our tests, it missed measured formation enthalpies by 0.03 eV per atom and volumes by 1% on average. Its competing phases and elements may have used any of our builds. Put on one zero, their energies agreed within 0.13 meV per atom in nine of ten, but about one magnetic run in fifty ended in another state."}, "notes": ["The hull is built from a list of measured and predicted phases of these elements, in the same method. Most of those were relaxed by a learned potential and then loosely by DFT, which in a few left the potential's cell as it was.", "The energies of the metals with a U, and of O₂, F₂ and Cl₂, each have a shift that is fitted to measured formation enthalpies.", "In our tests on fluorides of Cr and Co, the method favoured the metal's higher valence by about 0.2 eV per metal atom, which bears on the energy above the hull.", "A label such as F1 counts that element's sites, in the structure's order.", "The formation energy is relative to bcc Rb, fcc Cu, Ni's fitted energy and F₂'s fitted energy.", "Our list of phases has no other structure of this formula, so none was compared.", "Its gap is called direct or indirect in the zone of the magnetic cell, which is twice as large as the crystal's primitive cell and folds its bands.", "In our tests on five chlorides and bromides, the gap in r²SCAN with a U was up to 1.5 eV too narrow. We have tested no fluoride, whose gap may be several eV too narrow.", "r²SCAN+U can choose the wrong magnetic order, or give one to a crystal that really has none."], "structure": {"cell": {"a": 10.168, "b": 6.351, "c": 5.934, "beta": 116.09}, "sites": [["Rb", "4i", 0.2167, 0, 0.6698], ["Cu", "4i", 0.4558, 0, 0.261], ["Ni", "2a", 0, 0, 0], ["F", "4i", 0.2198, 0, 0.1782], ["F", "8j", -0.0037, 0.2158, 0.2474]], "relaxed_in": "r²SCAN+U (U = 2.4 eV on Ni)", "before_relaxation": {"source": "a calculated one from the Alexandria database", "space_group": "C2/m", "cell": {"a": 10.828, "b": 6.024, "c": 6.455, "beta": 121.49}, "sites": [["Rb", "4i", 0.2229, 0, 0.6829], ["Cu", "4i", 0.4273, 0, 0.2703], ["Ni", "2a", 0, 0, 0], ["F", "4i", 0.2211, 0, 0.1551], ["F", "8j", 0.032, 0.2336, 0.2514]]}}, "values": {"formation_energy_eV_per_atom": -2.113, "energy_above_hull_meV_per_atom": 179, "band_gap_eV": 1.91, "gap_is_direct": false, "least_direct_gap_eV": 1.94, "density_g_per_cm3": 4.54, "volume_Å3_per_atom": 15.64, "magnetic_order": "antiferromagnetic", "kind_of_order_is_decided_in_this_method": true, "net_moment_μB_per_formula_unit": 0.0, "dimensions_of_bonding": 3, "is_polar": false, "nearest_neighbours_Å": {"Cu–F": 1.86, "Ni–F": 2.01, "Rb–F": 2.78}, "neighbours": {"Rb": "10 F at 2.78 to 3.29 Å and 2 Cu at 3.17 and 3.27 Å [2 more F at 3.81 Å]", "Cu": "3 F (2 at 1.86 and 1 at 2.23 Å, the nearest two 152° apart) and 1 Cu at 2.57 Å [CuF₃, with angles of 103 and 152°]", "Ni": "6 F (2 at 2.01 and 4 at 2.02 Å) [NiF₆ octahedron, angles 85 to 95°]", "F1": "1 Ni at 2.01 Å, 1 Cu at 2.23 Å (Ni–F–Cu 163°) and 4 Rb (1 at 2.93, 1 at 3.00 and 2 at 3.29 Å)", "F2": "1 Cu at 1.86 Å, 1 Ni at 2.02 Å (Cu–F–Ni 140°) and 3 Rb (1 at 2.78, 1 at 2.87 and 1 at 3.28 Å)"}, "shortest_distances_of_other_pairs_Å": {"Rb–Ni": 3.53, "Cu–Ni": 3.65, "Rb–Rb": 3.96}, "lowest_mixture_of_other_formulas": [{"formula": "RbCuF3", "space_group": "I4/mcm", "share_of_atoms": 0.455, "formation_energy_eV_per_atom": -2.392, "structure_is_from": "the Materials Project"}, {"formula": "RbNiF3", "space_group": "Pm-3m", "share_of_atoms": 0.455, "formation_energy_eV_per_atom": -2.649, "structure_is_by_analogy": true}, {"formula": "Cu", "share_of_atoms": 0.091}], "energy_above_that_mixture_meV_per_atom": 179}, "notes_on_the_results": {"notes": ["DFT reaches this structure both by itself and after a learned potential has taken the relaxation's first steps. No distortion of lower symmetry was looked for, except any that an order of spins or orbitals brings, so the crystal may be unstable against one.", "Through its 3 F, Cu shares corners with 3 Ni. Through its 6 F, Ni shares corners with 6 Cu. That count leaves out Rb.", "The RbNiF₃ in the mixture lies 2 meV per atom below a measured form, which is in space group P6_3/mmc (COD 1526766).", "Occupations of the d shells' natural orbitals, out of 1 for each spin, with U = 2.4 eV on Ni: Ni, majority 1.00 × 5 and minority 1.00 × 3, 0.11, 0.10."]}, "run_times": {"relaxation_and_ground_state": ["The learned potential PET-OMat, first guess at the structure, which DFT may not use (11 atoms): 11 s on 4 vCPUs (Intel Xeon).", "r²SCAN+U single point, 11 runs: from 9 s (11 atoms, 60 k-points, light settings) to 29 s (22 atoms, 30 k-points, spin-polarised, light settings) on 4 vCPUs (Intel Xeon), summing to 3.6 min.", "r²SCAN+U single point, 9 runs (spin-polarised): from 4 s (11 atoms, 162 k-points, light settings) to 23 s (22 atoms, 72 k-points, light settings) on 16 vCPUs, summing to 1.9 min.", "r²SCAN+U relaxation, 3 runs (11 atoms, spin-polarised): from 7 s (36 k-points, 2 steps) to 12 s (36 k-points, 10 steps) on 16 vCPUs, summing to 30 s.", "r²SCAN+U single point with band energies, 3 runs (22 atoms, 120 k-points, spin-polarised): from 13 s (bands at 22 k-points) to 60 s (bands at 78 k-points) on 16 vCPUs, summing to 88 s.", "Together these used 77 vCPU-minutes."]}}